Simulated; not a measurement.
{"formula": "MnSnTeO6", "space_group": "P-31c", "property": "refractive index and optical absorption", "method": {"name": "r²SCAN+U by independent particles, moved to HSE06's gap, without excitons, local fields, phonons or spin–orbit coupling", "program": "dft", "known_error": "We have no test on magnets, and in our tests on 54 other crystals with direct gaps over 1.2 eV, it missed the refractive index measured below the gap by 3% on average."}, "notes": ["In a magnet one shift for all transitions is crude, and those within an ion's own shell, which colour many such crystals, are missing. If p, d or f levels of Te form a band edge, spin–orbit coupling mixes them, which can brighten a weak or forbidden transition, though not one that parity forbids, and can shrink the spread between polarisations.", "The onsets share the error of HSE06's gap. In our tests on eight chalcogenides of divalent manganese, HSE06 missed the measured gap by 0.3 eV on average, and was about 1 eV too narrow in the one oxide.", "The remaining notes are on the crystal's structure and ground state.", "In our tests on oxides of divalent Mn or Ni, the gap in r²SCAN with a U was mostly too narrow, by up to 1.8 eV.", "r²SCAN+U can choose the wrong magnetic order, or give one to a crystal that really has none."], "caution": "The crystal's structure or ground state is in some doubt; see the notes after the results.", "structure": {"cell": {"a": 5.244, "c": 9.256}, "sites": [["Mn", "2b", 0, 0, 0], ["Sn", "2c", "1/3", "2/3", 0.25], ["Te", "2d", "2/3", "1/3", 0.25], ["O", "12i", 0.019, 0.3661, 0.6344]], "relaxed_in": "r²SCAN+U (U = 1.7 eV on Mn)", "starting_structure": "a calculated one from the Alexandria database"}, "values": {"refractive_index_at_long_wavelengths": 1.93, "electronic_permittivity": 3.72, "refractive_index_at_589_nm": 1.97, "refractive_index_at_589_nm_by_polarisation": {"across c": 1.99, "along c": 1.92}, "birefringence_at_long_wavelengths": 0.068, "birefringence_at_589_nm": 0.067, "abbe_number": 29, "onset_of_direct_absorption_at_1_per_μm_eV": 3.72, "onset_above_band_gap_eV": 0.79, "onset_of_direct_absorption_at_10_per_μm_eV": 4.54, "direct_absorption_at_589_nm_per_μm": 0, "efficiency_of_an_ideal_solar_cell_0.5_μm_thick_by_direct_absorption_percent": 1.4}, "ground_state": {"method": "r²SCAN+U", "program": "dft", "energy_above_hull_meV_per_atom": 49, "magnetic_order": "antiferromagnetic"}, "notes_on_the_results": {"notes": ["Every transition is moved up by 0.94 eV, which makes the least direct gap 2.93 eV, as in HSE06. That is also its band gap.", "The transition across r²SCAN+U's least direct gap, at Γ, is forbidden or nearly so: its Kane energy 2|p|²/m is under 0.01 eV. The first transition at that point whose mean Kane energy is 1 eV or more lies 1.10 eV higher.", "Direct absorption that is under 1 per μm, but can still matter in a thick piece, begins at the least direct gap of 2.93 eV.", "Some polarisation reaches 1 per μm at 3.59 eV, and at 3.87 eV all of them do, a spread of 0.28 eV. By axis, it is first reached at 3.87 eV across c and 3.59 eV along c.", "Up to 10 eV, the mean ε₂, smoothed by 0.1 eV, has peaks of 1.8 at 4.9 eV and 1.9 at 6.2 eV.", "Sunlight (AM1.5G) offers 2.3 mA/cm² above the band gap of 2.93 eV, of which a film 500 nm thick on a mirror, with no reflection at its front, absorbs 0.6. With only the radiative loss of a perfect absorber with that gap, a film's efficiency would be 1.4%.", "The remaining notes are on the crystal's structure and ground state.", "The crystal lies 49 meV per atom above another structure of this formula, one from OQMD in space group P321.", "In rougher runs, whose k-points may differ, another magnetic order lies only 2.6 meV per Mn above the one that is given, and has a gap in r²SCAN+U that is about 0.3 eV narrower."]}, "run_times": {"this_property": ["HSE06 single point with band energies (18 atoms, 48 k-points, bands at 3 k-points, spin-polarised): 37 s on 16 vCPUs (AMD EPYC).", "r²SCAN+U single point with independent-particle optics (18 atoms, 196 k-points, 141 bands, k·p interpolation between the k-points, spin-polarised): 41 s on 16 vCPUs (AMD EPYC).", "r²SCAN+U single point with independent-particle optics (18 atoms, 196 k-points, 1 k-point for the optics, 36 empty bands, spin-polarised): 27 s on 16 vCPUs (AMD EPYC).", "Together these used 28 vCPU-minutes."]}}